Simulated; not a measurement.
{"formula": "KYMo2O8", "space_group": "Pbcn", "property": "orbital make-up of the electronic states", "method": {"name": "r²SCAN, with Löwdin's projections of the states", "program": "our DFT code", "known_error": "In our tests on 61 crystals, our DFT code and VASP agreed within 0.05 eV on a centre and 1 point on a share nine times in ten, but another choice of orbitals often changes a share by 10 to 60% of itself, and typically moves a centre by 0.1 eV, or by 0.3 for an early metal's d and 0.7 for a metal's p."}, "notes": ["Our DFT code projects the states on free atoms' orbitals, made orthogonal by Löwdin's method, and our own script averages over energy, so counts and shares are approximate.", "A shell's centre is the mean energy of the middle 80% of its filled states, over all its element's atoms, and its marks are the means around their 10% and 90% points. Its count includes its share of the bonds, so a formally empty shell has one too.", "What a shell has below the lowest energy that is counted, as in the 2s bands of N, O and F, is left out, so its count can be short.", "Energies are from the valence-band top, and states are counted down to −12 eV, or −17 for K 3p. A shell may have gaps between its marks, so its centre is a mean and needn't be a level. Weight in a distant band can pull a mark far out, and the centre too.", "The shares of the highest filled and the lowest empty state are means over any states that are degenerate with them. Those within 0.3 eV can differ, since a flatter band nearby can outweigh that state.", "The rest of the states lies in shells that aren't named, such as most elements' outer s, or in no orbital, as between the atoms. Most metals' empty p shells aren't projected on, so their neighbours' counts and shares take in part of that weight.", "The d shell of Y is wide enough to take in part of the neighbours' states, so its weight in the filled states can be too high.", "The remaining notes are on the crystal's structure and ground state.", "In a wide-gap oxide of Ti, V, Nb, Ta, Mo or W, the gap in r²SCAN is typically 0 to 15% below the measured edge of absorption, by our tests."], "values": {"filled_shells": {"K 3p": {"electrons_per_atom": 6.0, "centre_eV": -10.81, "lower_mark_eV": -10.8, "upper_mark_eV": -10.7}, "Y 4d": {"electrons_per_atom": 1.1, "centre_eV": -2.89, "lower_mark_eV": -4.5, "upper_mark_eV": -0.9}, "Mo 4d": {"electrons_per_atom": 3.4, "centre_eV": -3.76, "lower_mark_eV": -4.5, "upper_mark_eV": -2.7}, "O 2p": {"electrons_per_atom": 4.8, "centre_eV": -2.02, "lower_mark_eV": -4.2, "upper_mark_eV": -0.5}}, "shares_within_0.3_eV_of_the_valence_band_top_percent": {"O 2p": 97, "Y 4d": 1, "Mo 4d": 1, "the rest": 2}, "shares_within_0.3_eV_of_the_conduction_band_bottom_percent": {"Mo 4d": 57, "O 2p": 31, "Y 4d": 5, "the rest": 6}, "shares_of_the_highest_filled_state_percent": {"O 2p": 98, "the rest": 1}, "shares_of_the_lowest_empty_state_percent": {"Mo 4d": 57, "O 2p": 26, "Y 4d": 13, "the rest": 5}}, "structure": {"cell": {"a": 5.073, "b": 18.434, "c": 7.953}, "sites": [["K", "4c", 0, 0.2267, 0.25], ["Y", "4c", 0, 0.9953, 0.25], ["Mo", "8d", 0.0209, 0.3989, 0.5118], ["O", "8d", 0.1066, 0.3124, 0.9816], ["O", "8d", 0.2311, 0.4017, 0.3348], ["O", "8d", 0.2408, 0.4069, 0.6865], ["O", "8d", 0.2502, 0.0349, 0.5033]], "relaxed_in": "r²SCAN", "starting_structure": "a calculated one from the Materials Project"}, "ground_state": {"method": "r²SCAN", "program": "our DFT code", "energy_above_hull_meV_per_atom": 0, "magnetic_order": "none"}, "notes_on_the_results": {"notes": ["The highest energy at which K 3p holds most of the states is −10.70 eV, and the next band begins 5.75 eV above that."]}, "run_times": {"this_property": ["Our DFT code, r²SCAN single point with density of states (48 atoms, 60 k-points, 231-point k-mesh for the density of states): 2.0 min on 16 vCPUs (AMD EPYC)."]}}